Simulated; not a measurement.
{"formula": "Ca5SnTe6", "space_group": "C2/m", "property": "surface energy and band edges", "of": {"face": "(1 3 1)", "termination": "Ca5SnTe6, with Ca5SnTe6 at 3.18 Å beneath it as cut"}, "method": {"name": "r²SCAN+rVV10 on a slab, with HSE06 for the band edges that are marked so", "program": "dft", "known_error": "In our tests on ten faces, ionisation energies were on average 0.4 eV off in HSE06 and 0.8 in r²SCAN, and up to 1.1 and 1.7 too low (MgO), and seven faces' affinities 0.3 and 0.4 eV off on average, and up to 0.9 and 1.2; the surface energy is untested."}, "notes": ["The cut breaks 8.2 Ca–Te (3.17 to 3.19 Å) and 1.6 Sn–Te (3.18 Å) bonds per nm², for the two new faces together.", "The slab is bare and stoichiometric. A learned potential (PET-OMat) chose its cut and starting positions, from which r²SCAN+rVV10 relaxed it, with its middle held. A reconstruction may have been missed.", "The values leave out spin–orbit coupling.", "The remaining notes are on the crystal's structure and ground state.", "The gap in r²SCAN+rVV10 is typically 20 to 30% too narrow, by our tests."], "structure": {"cell": {"a": 7.788, "b": 13.488, "c": 7.787, "beta": 109.47}, "sites": [["Ca", "2a", 0, 0, 0], ["Ca", "4g", 0, 0.3348, 0], ["Ca", "4h", 0, 0.1671, 0.5], ["Sn", "2d", 0, 0.5, 0.5], ["Te", "4i", 0.2492, 0, 0.7496], ["Te", "8j", 0.2495, 0.1669, 0.2494]], "relaxed_in": "r²SCAN+rVV10", "starting_structure": "a calculated one from the Alexandria database", "slab": {"atoms": 72, "thickness_A": 19.1, "surface_cell": {"a": 10.05, "b": 12.72, "gamma": 108.4}}}, "values": {"surface_energy_J_per_m2": 0.44, "ionisation_energy_eV": 4.67, "electron_affinity_eV": 2.75, "ionisation_energy_hse06_eV": 4.79, "electron_affinity_hse06_eV": 2.52, "gap_at_face_eV": 1.92, "tensile_surface_stress_averaged_over_directions_N_per_m": 0.6, "outer_atoms_move_out_from_slab_middle_A": {"Ca": -0.12, "Te": 0.06, "Sn": -0.1}}, "ground_state": {"method": "r²SCAN+rVV10", "program": "dft", "energy_above_hull_meV_per_atom": 19, "magnetic_order": "none"}, "run_times": {"this_property": ["The learned potential PET-OMat, first guess at the structure, which DFT may not use (12 atoms): 10 s on 4 vCPUs (Intel Xeon).", "The learned potential PET-OMat, screening and relaxations of candidate slabs, 3 runs (at most 128 atoms): from 43 s (1 face) to 3.5 min (17 faces) on 16 vCPUs, summing to 5.2 min.", "r²SCAN+rVV10 relaxation in a fixed cell, 6 runs (4 k-points, cell with vacuum): from 36 s (48 atoms, 4 steps) to 1.9 min (96 atoms, 5 steps) on 16 vCPUs, summing to 6.6 min.", "r²SCAN+rVV10 single point, 10 runs (cell with vacuum): from 16 s (48 atoms, 2 k-points) to 2.8 min (96 atoms, 4 k-points) on 16 vCPUs, summing to 8.6 min.", "r²SCAN+rVV10 single point, 3 runs (12 atoms): from 11 s (32 k-points) to 45 s (44 k-points) on 4 vCPUs, summing to 81 s.", "r²SCAN+rVV10 single point with band energies, 3 runs (bands at 14 k-points, cell with vacuum): from 2.7 min (72 atoms, 4 k-points) to 6.9 min (96 atoms, 4 k-points) on 16 vCPUs, summing to 13 min.", "r²SCAN+rVV10 single point with band energies (12 atoms, 3×3×3 k-mesh, bands at 1 k-point): 22 s on 4 vCPUs (Intel Xeon).", "HSE06 single point with band energies (12 atoms, 3×3×3 k-mesh, bands at 6 k-points): 19 s on 16 vCPUs (AMD EPYC).", "HSE06 single point, 3 runs (cell with vacuum): from 62 s (48 atoms, 2 k-points) to 2.5 min (60 atoms, 1 k-point) on 16 vCPUs, summing to 4.6 min.", "Together these used 10 vCPU-hours.", "These runs were for 3 cuts of its faces together."]}}